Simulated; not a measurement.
{"formula": "ZrCuAu", "space_group": "P-6m2", "property": "plasma frequency and Fermi velocity", "method": {"name": "r²SCAN", "program": "The DFT code and BoltzTraP2 26.3.1", "known_error": "In our tests on 28 metals, its plasma frequencies missed the measured ones by 13% in the median and were mostly too high, most of all in the magnets Fe and FeSn, at 1.7 and 2.6 times the measured."}, "notes": ["BoltzTraP2 interpolated the bands from 324 irreducible k-points. The sums over the Fermi surface are at 300 K, without spin–orbit coupling. The plasma frequency is Drude's, unscreened. All electrons are taken to have one mean free path λ, which isn't calculated. Correlations that make electrons heavier are left out."], "structure": {"cell": {"a": 4.481, "c": 2.919}, "sites": [["Zr", "1a", 0, 0, 0], ["Cu", "1d", "1/3", "2/3", 0.5], ["Au", "1f", "2/3", "1/3", 0.5]], "relaxed_in": "r²SCAN", "starting_structure": "a calculated one from the Alexandria database"}, "values": {"plasma_frequency_eV": 4.95, "rms_fermi_velocity_1e5_m_per_s": 5.23, "resistivity_times_mean_free_path_1e-16_ohm_m2": 11.3, "lowest_plasma_frequency_eV": 4.57, "highest_plasma_frequency_eV": 5.62, "resistivity_times_mean_free_path_along_best_axis_1e-16_ohm_m2": 8.28, "resistivity_times_mean_free_path_along_worst_axis_1e-16_ohm_m2": 13.7}, "ground_state": {"method": "r²SCAN", "program": "dft", "energy_above_hull_meV_per_atom": 55, "magnetic_order": "none"}, "notes_on_the_results": {"notes": ["The plasma frequency is 4.57 eV in the ab plane and 5.62 along c, with a root mean square of 4.95. On their own k-mesh, these sums have 0.58 states per eV and atom at the Fermi level.", "The resistivity times λ is 13.7 × 10⁻¹⁶ Ω m² in the ab plane and 8.28 along c, with a harmonic mean of 11.3."]}, "run_times": {"this_property": ["r²SCAN single point with band energies, 3 runs (3 atoms, 1,134 k-points): from 9 s (bands at 144 k-points) to 14 s (bands at 324 k-points) on 4 vCPUs (AMD EPYC), summing to 35 s.", "BoltzTraP2, band interpolation and Boltzmann transport, 2 runs (3 atoms, 3 bands): 7 s (324 irreducible k-points) and 8 s (144 irreducible k-points) on 4 vCPUs (AMD EPYC).", "Together these used 3.3 vCPU-minutes."]}}